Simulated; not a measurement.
{"formula": "ScZrMo4", "space_group": "F-43m", "property": "dilute substitutional solute", "of": {"solute": "In"}, "method": {"name": "r²SCAN supercell, relaxed in a fixed cell and corrected for its strain", "program": "dft", "known_error": "In pure non-magnetic metals, plain r²SCAN missed 22 measured heats of solution by 0.13 eV on average and up to 0.5, 32 changes of volume by 0.6 Å³ and up to 3.8, with transition metals' the worst, and 18 bindings with a vacancy by 0.07 eV and up to 0.2, and all three heats at saturation were 0.3 to 0.7 eV too high; no compound was checked."}, "notes": ["One atom of In took the place of one of Mo or Zr or Sc in a supercell of 48 atoms that repeats every 10.7 Å, and the atoms were relaxed in the fixed cell. Each of three unlike sites was calculated."], "values": {"replaces": "Mo", "heat_of_solution_from_its_element_eV": 0.37, "chemical_potential_of_the_replaced_atom_for_that_heat_from_its_element_eV": 0.0, "heat_of_solution_at_saturation_eV": 1.89, "change_of_volume_Å3_per_solute_atom": 6.1}, "structure": {"cell": {"a": 7.579}, "sites": [["Sc", "4a", 0, 0, 0], ["Zr", "4c", 0.25, 0.25, 0.25], ["Mo", "16e", 0.6252, 0.6252, 0.6252]], "relaxed_in": "r²SCAN", "starting_structure": "a calculated one from the Alexandria database"}, "ground_state": {"method": "r²SCAN", "program": "dft", "energy_above_hull_meV_per_atom": 4, "magnetic_order": "none"}, "notes_on_the_results": {"notes": ["Its heat of solution on Mo is 0.37 eV, counted from tetragonal In (space group I4/mmm). That is for the growth of the host that favours the solute most, with a chemical potential, counted from the element at 0 K, of 0.00 eV for Mo, in equilibrium with elemental Mo. The heat would be 0.50 eV on Zr and 0.58 eV on Sc, in the growth that favours each. At saturation the heat on Mo is 1.89 eV, with chemical potentials, counted from the elements at 0 K, of −1.53 eV for In and 0.00 eV for Mo, in equilibrium with elemental Mo, elemental Sc and solid Sc₃In from the Materials Project. The higher the heat at saturation, the less dissolves.", "With the In on Mo, relaxing moves the nearest atoms: 6 Mo by 0.09 Å outwards; 3 Sc by 0.02 Å outwards; 3 Zr by 0.01 Å outwards. The In stays on the site, and as nearest neighbours has 6 Mo at 2.76 Å, 3 Zr at 3.15 Å and 3 Sc at 3.16 Å. By the cell's stress and the host's bulk modulus, each atom of In would swell the crystal by 6.1 Å³, or 33% of a mean atom's volume. For the fixed cell's strain, 0.02 eV has been taken off its energy there. This state has no moments, and no run started with one on the solute.", "On Zr the In would change the volume by −1.4 Å³, and has 12 Mo at 3.14 Å and 4 Sc at 3.29 Å. On Sc it would change the volume by −1.4 Å³, and has 12 Mo at 3.14 Å and 4 Zr at 3.28 Å.", "No site between the atoms was calculated. Each cell was relaxed again after the In had been pushed 0.3 Å off its place, so that no symmetry could hold it. That gained no more than 0.02 eV. A lower form may still have been missed. Zero-point motion and the entropy of vibrations are left out."]}, "run_times": {"this_property": ["Choice of a supercell: 3 s on 16 vCPUs (AMD EPYC).", "r²SCAN single point, 3 runs (6 atoms, 12×12×12 k-mesh): 22 to 24 s each on 4 vCPUs (Intel Xeon), summing to 68 s.", "r²SCAN single point, 6 runs (48 atoms): from 16 s (16 k-points, spin-polarised) to 2.1 min (6×6×6 k-mesh) on 16 vCPUs, summing to 5.2 min.", "r²SCAN relaxation in a fixed cell, 9 runs (48 atoms, 16 k-points): from 11 s (3 steps) to 2.0 min (7 steps) on 16 vCPUs (Intel Xeon), summing to 6.5 min.", "Together these used 3.2 vCPU-hours.", "Its runs, timed or not, include those on the perfect crystal, but not any shared ones behind its elements' energies and its competing phases."]}}